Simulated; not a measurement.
{"material": "amorphous Si₆₂N₃₈ at 2.821 g/cm³", "family": "covalent amorphous films", "design": {"base": "Si", "second": "N", "second_percent": 38, "third": null, "third_percent": 0, "fourth": null, "fourth_percent": 0, "packing": 104}, "nominal_atomic_percent": {"N": 38.0, "Si": 62.0}, "method": "One cell of this glass, which learned potentials quenched from the melt and DFT then relaxed. One cell's values scatter about the glass's. Springs hindered gas molecules from forming while it was hot, and where there is Si they also hinder any O from bonding to C or H. The density is an input. So fast a quench leaves far more dangling bonds than a real film has, and the composition may really crystallise or unmix. VASP then calculated the cells in r²SCAN+rVV10 at one k-point, without spin. A cell counts as relaxed if no force is over 0.15 eV/Å. A learned potential proposes how the ions follow a strain or a field, and directions in which it slides are pinned. That can leave one cell's modulus a fifth too high. The moduli are Voigt's averages, an upper bound. Neighbours are counted within 0.4 Å of the sum of their covalent radii but not across four-membered rings, and their means are over the atoms other than hydrogen. The mean bond length averages each kind of bond's median, and leaves out bonds to hydrogen. The formation energy is from the elements' crystals and molecules, whose runs had their own cutoff and k-meshes, with no correction. The electrons' responses are plain r²SCAN's. The spectrum is of independent electrons on a finer mesh, with the empty bands raised by HSE06's shift. The index is at 633 nm, from ε∞ in a finite field, with that spectrum's dispersion. A defect's absorption can pull a cell's index below √ε∞.", "check_against_measurements": {"summary": "Against measurements on deposited films, at their measured densities, this method's mean error, and its root-mean-square error in a change, were: Young's modulus 15% high and 31% (9 cases, and 4 with no value); index 31% high and 76% (10 cases, and 7 with no value); dielectric constant κ 4% low and 23% (13 cases, and 1 with no value). Over amorphous materials of all sorts, they were 1% high and 2% for 50 bond lengths, and 1% high and 13% for 53 coordination numbers. The index did no better than predicting no change. No formation energy or thermal conductivity was compared.", "properties": {"Young's modulus": {"bar": "missed, with an error in a change of 31%, against a bar of 22% and 143% for predicting no change", "least_change_taken_as_resolved": "37%"}, "dielectric constant κ": {"bar": "missed, with an error in a change of 23%, against a bar of 15% and 40% for predicting no change", "least_change_taken_as_resolved": "27%"}, "mean bond length": {"bar": "missed, with an error in a change of 2.7% among films, against a bar of 2% and 22% for predicting no change", "least_change_taken_as_resolved": "4%"}, "mean coordination number": {"bar": "missed, with an error in a change of 13% (15% among films), against a bar of 10% and 69% for predicting no change", "least_change_taken_as_resolved": "17%"}}, "failed": {"refractive index": "an error in a change of 76%, against a bar of 3.5% and 18% for predicting no change"}}, "atoms_in_the_cell": {"N": 38, "Si": 62}, "density_g_per_cm3": 2.821, "youngs_modulus_gpa": 196.804, "mean_coordination": 3.64, "mean_bond_length_angstrom": 1.96, "formation_energy_ev_per_atom": -0.573, "pressure_gpa": 1.639, "static_dielectric_constant": 14.379, "refractive_index": 3.131, "bulk_modulus_gpa": 116.366, "shear_modulus_gpa": 80.782, "electronic_dielectric_constant": 9.256, "hse06_gap_between_levels_at_gamma_ev": 1.146, "failures": [], "structure_from_the_learned_potential": {"cubic_cell_side_angstrom": 11.02, "positions_angstrom": {"N": [[0.366, 6.651, 1.076], [7.27, 3.672, 2.336], [10.308, 6.559, 9.736], [7.802, 1.569, 8.276], [8.527, 10.631, 0.032], [10.016, 9.279, 5.57], [10.233, 0.189, 7.724], [8.902, 8.047, 0.965], [5.934, 0.094, 4.083], [10.833, 1.134, 10.534], [8.795, 5.104, 0.51], [10.651, 10.202, 1.889], [6.035, 0.596, 10.075], [2.791, 3.616, 4.657], [0.538, 2.686, 8.166], [3.975, 9.299, 5.364], [9.918, 2.844, 1.763], [3.22, 0.907, 4.962], [8.416, 9.967, 3.331], [0.336, 4.123, 10.879], [7.982, 2.542, 10.791], [5.173, 2.972, 0.49], [1.596, 10.398, 6.656], [7.99, 7.444, 4.875], [4.974, 2.15, 8.105], [9.502, 2.621, 6.344], [6.497, 9.4, 1.575], [1.608, 9.916, 3.871], [9.401, 4.0, 8.93], [5.862, 10.914, 6.992], [10.924, 9.193, 10.516], [6.83, 1.059, 1.712], [6.416, 2.406, 5.825], [10.166, 7.623, 3.353], [4.767, 2.463, 3.175], [10.487, 0.697, 4.308], [0.058, 8.49, 7.943], [8.19, 0.34, 5.757]], "Si": [[5.263, 6.177, 4.721], [2.267, 8.66, 2.874], [7.946, 3.096, 9.154], [5.991, 2.582, 2.0], [2.792, 7.564, 10.028], [8.471, 3.509, 1.11], [8.141, 4.239, 3.785], [10.097, 7.076, 8.08], [3.711, 6.553, 7.809], [0.193, 6.323, 2.783], [0.168, 2.541, 0.591], [1.797, 1.72, 1.995], [7.417, 0.938, 0.079], [10.84, 5.771, 6.323], [7.38, 6.352, 3.64], [10.865, 2.287, 4.923], [6.673, 7.558, 6.035], [9.967, 4.945, 10.252], [4.481, 8.587, 8.69], [5.286, 3.314, 6.857], [6.169, 0.93, 8.371], [1.447, 5.406, 0.322], [5.848, 6.527, 0.358], [3.508, 0.24, 1.467], [6.922, 10.654, 2.712], [2.308, 6.536, 3.742], [7.825, 3.463, 5.906], [2.17, 10.787, 8.335], [10.438, 7.644, 0.043], [4.393, 0.836, 3.633], [10.281, 10.641, 0.214], [7.704, 6.887, 7.973], [8.939, 1.073, 7.105], [2.944, 5.002, 9.377], [4.285, 8.179, 4.035], [2.578, 10.334, 5.264], [9.249, 10.586, 4.706], [3.206, 3.272, 3.042], [3.153, 9.07, 0.809], [1.104, 8.923, 9.276], [9.541, 8.963, 2.447], [9.689, 7.633, 5.036], [10.978, 9.821, 6.89], [6.918, 4.677, 7.789], [0.313, 1.087, 8.823], [3.485, 1.654, 8.869], [3.127, 5.23, 1.897], [6.526, 0.693, 5.59], [0.561, 0.069, 3.085], [5.143, 8.303, 1.757], [6.495, 7.909, 9.645], [2.213, 2.272, 5.557], [7.921, 6.417, 1.299], [3.697, 4.639, 5.728], [10.346, 3.707, 7.512], [2.172, 3.18, 7.845], [7.6, 9.168, 0.237], [4.623, 1.408, 10.84], [5.201, 9.35, 6.626], [2.089, 6.344, 6.111], [10.364, 3.888, 3.181], [4.563, 4.579, 0.125]]}}, "structure_relaxed_by_dft": {"cubic_cell_side_angstrom": 11.02, "positions_angstrom": {"N": [[0.37, 6.569, 1.067], [7.238, 3.684, 2.33], [10.319, 6.533, 9.739], [7.804, 1.567, 8.267], [8.529, 10.629, 0.015], [10.044, 9.26, 5.564], [10.242, 0.182, 7.722], [8.923, 8.021, 0.962], [5.952, 0.101, 4.062], [10.841, 1.095, 10.544], [8.782, 5.084, 0.508], [10.66, 10.18, 1.891], [6.003, 0.636, 10.064], [2.764, 3.607, 4.669], [0.515, 2.684, 8.173], [4.016, 9.357, 5.355], [9.865, 2.777, 1.763], [3.228, 0.915, 4.973], [8.43, 9.957, 3.319], [0.293, 4.046, 10.888], [7.961, 2.553, 10.758], [5.139, 3.005, 0.483], [1.612, 10.404, 6.672], [7.985, 7.491, 4.868], [4.984, 2.199, 8.078], [9.501, 2.598, 6.325], [6.545, 9.421, 1.539], [1.608, 9.918, 3.897], [9.391, 4.013, 8.907], [5.851, 10.949, 6.989], [10.926, 9.163, 10.527], [6.827, 1.073, 1.695], [6.443, 2.383, 5.807], [10.165, 7.577, 3.345], [4.757, 2.479, 3.18], [10.476, 0.68, 4.295], [0.071, 8.494, 7.964], [8.196, 0.302, 5.766]], "Si": [[5.235, 6.229, 4.822], [2.255, 8.588, 2.959], [7.924, 3.115, 9.116], [5.968, 2.592, 1.992], [2.898, 7.709, 10.077], [8.441, 3.488, 1.103], [8.111, 4.255, 3.77], [10.108, 7.075, 8.092], [3.854, 6.327, 7.625], [0.131, 6.199, 2.775], [0.137, 2.484, 0.611], [1.794, 1.717, 2.019], [7.402, 0.941, 0.055], [10.873, 5.797, 6.329], [7.34, 6.369, 3.677], [10.846, 2.262, 4.92], [6.695, 7.622, 6.061], [9.954, 4.923, 10.254], [4.511, 8.415, 8.593], [5.276, 3.321, 6.784], [6.159, 0.961, 8.357], [1.428, 5.291, 0.338], [5.884, 6.547, 0.389], [3.527, 0.259, 1.472], [6.949, 10.664, 2.693], [2.165, 6.488, 3.772], [7.841, 3.44, 5.872], [2.192, 10.815, 8.336], [10.469, 7.605, 0.053], [4.395, 0.848, 3.641], [10.28, 10.61, 0.218], [7.728, 6.888, 7.971], [8.937, 1.054, 7.106], [2.929, 5.263, 9.496], [4.31, 8.218, 4.03], [2.588, 10.342, 5.27], [9.252, 10.561, 4.709], [3.198, 3.294, 3.058], [3.162, 9.082, 0.923], [1.126, 8.938, 9.294], [9.55, 8.929, 2.445], [9.692, 7.619, 5.029], [10.995, 9.814, 6.893], [6.924, 4.688, 7.713], [0.31, 1.083, 8.828], [3.471, 1.738, 8.81], [3.123, 5.257, 1.934], [6.545, 0.683, 5.58], [0.57, 0.045, 3.089], [5.187, 8.345, 1.788], [6.502, 7.885, 9.638], [2.218, 2.268, 5.588], [7.939, 6.405, 1.326], [3.642, 4.658, 5.771], [10.35, 3.709, 7.498], [2.137, 3.262, 7.813], [7.625, 9.154, 0.208], [4.587, 1.456, 10.817], [5.2, 9.387, 6.641], [2.05, 6.493, 6.101], [10.309, 3.851, 3.156], [4.581, 4.653, 0.16]]}}, "run_times": ["melt and quenches on learned NEPs in LAMMPS, and an anneal on PET-MAD-S 1.6, 6 runs (100 atoms): 3,993 to 5,210 s each on 4 vCPUs (AMD EPYC).", "r²SCAN+rVV10 relaxation in VASP, 6 runs (100 atoms): 553 to 1,040 s each on 16 vCPUs (AMD EPYC, Intel Xeon).", "r²SCAN response to a field in VASP, 4 runs (100 atoms): 766 to 2,353 s each on 16 vCPUs (AMD EPYC, Intel Xeon).", "r²SCAN+rVV10 force constants in VASP, 4 runs (100 atoms): 355 to 595 s each on 16 vCPUs (AMD EPYC).", "r²SCAN+rVV10 elastic constants in VASP, 6 runs (100 atoms): 586 to 1,538 s each on 16 vCPUs (AMD EPYC, Intel Xeon).", "HSE06 levels in VASP, 4 runs (100 atoms): 106 to 159 s each on 16 vCPUs (AMD EPYC).", "r²SCAN optical spectrum in VASP, 4 runs (100 atoms): 337 to 503 s each on 16 vCPUs (AMD EPYC)."]}